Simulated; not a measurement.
{"formula": "LiPaI6", "space_group": "C2", "property": "relaxed structure and formation energy", "method": {"name": "r²SCAN+rVV10", "program": "dft", "known_error": "On compounds of Pa to Cm in our tests, with or without rVV10, it missed over 50 measured formation enthalpies by 0.07 to 0.08 eV per atom and 147 volumes by 2.2% on average. Its competing phases and elements may have used any of our builds. Put on one zero, their energies agreed within 0.13 meV per atom in nine of ten, but about one magnetic run in fifty ended in another state."}, "notes": ["The values with spin–orbit coupling rest on a further run, with no atom moved. All the others leave it out. With Pa to Cm we haven't tested the coupling's effect on the formation energy against measurement, and it can differ much between functionals and between programs.", "The hull is built from a list of measured and predicted phases of these elements, in the same method. Most of those were relaxed by a learned potential and then loosely by DFT, which in a few left the potential's cell as it was.", "In our tests the cohesive energies of Th to Cm missed by up to 1 eV per atom.", "A label such as I1 counts that element's sites, in the structure's order.", "The formation energy is relative to bcc Li, tetragonal Pa and solid I₂.", "Our list of phases has no other structure of this formula, so none was compared.", "Few compounds of Pa have been made, so a missing competing phase is likelier than usual.", "Protactinium has no stable isotope, so this crystal is radioactive.", "Where empty 5f levels set the gap, that in r²SCAN+rVV10 can be far narrower than a hybrid functional's, and we haven't tested it against measurement.", "With spin–orbit coupling a gap in r²SCAN+rVV10 is usually too narrow, so it needn't be nearer the real one than the gap without."], "caution": "Some of these results are doubtful; see the notes after them.", "structure": {"cell": {"a": 7.367, "b": 12.679, "c": 7.268, "beta": 109.24}, "sites": [["Li", "2a", 0, 0, 0], ["Pa", "2b", 0, 0.1475, 0.5], ["I", "4c", 0.2377, 0.9814, 0.7535], ["I", "4c", 0.2418, 0.3087, 0.7499], ["I", "4c", 0.2457, 0.6453, 0.7392]], "relaxed_in": "r²SCAN+rVV10", "before_relaxation": {"source": "a guess, made by putting other elements into another crystal's structure, and relaxing or resizing it with learned potentials", "space_group": "C2", "cell": {"a": 8.041, "b": 13.604, "c": 7.53, "beta": 108.23}, "sites": [["Li", "2a", 0, 0, 0], ["Pa", "2b", 0, 0.1047, 0.5], ["I", "4c", 0.1934, 0.9463, 0.757], ["I", "4c", 0.2154, 0.2507, 0.7497], ["I", "4c", 0.2487, 0.6015, 0.7177]]}}, "values": {"formation_energy_eV_per_atom": -1.126, "energy_above_hull_meV_per_atom": 0, "cohesive_energy_eV_per_atom": 3.28, "band_gap_eV": 1.45, "gap_is_direct": true, "least_direct_gap_eV": 1.45, "density_g_per_cm3": 5.18, "volume_Å3_per_atom": 40.06, "magnetic_order": "none", "formation_energy_with_spin_orbit_eV_per_atom": -1.131, "band_gap_with_spin_orbit_eV": 1.26, "least_direct_gap_with_spin_orbit_eV": 1.27, "dimensions_of_bonding": 3, "is_polar": true, "nearest_neighbours_Å": {"Li–I": 2.86, "Pa–I": 2.92}, "neighbours": {"Li": "6 I (2 at 2.86, 2 at 2.90 and 2 at 3.24 Å) [LiI₆ octahedron, uneven bonds, angles 83 to 100°]", "Pa": "6 I (2 at 2.92, 2 at 2.95 and 2 at 2.96 Å) [PaI₆ octahedron]", "I1": "1 Li at 2.90 Å and 1 Pa at 2.96 Å", "I2": "1 Pa at 2.92 Å and 1 Li at 3.24 Å", "I3": "1 Li at 2.86 Å and 1 Pa at 2.95 Å"}, "lowest_mixture_of_other_formulas": [{"formula": "PaI5", "space_group": "P-1", "share_of_atoms": 0.75, "formation_energy_eV_per_atom": -1.032, "structure_is_by_analogy": true}, {"formula": "LiI", "space_group": "Fm-3m", "share_of_atoms": 0.25, "formation_energy_eV_per_atom": -1.365, "structure_is_from": "the Materials Project"}], "energy_above_that_mixture_meV_per_atom": -10}, "notes_on_the_results": {"notes": ["DFT reaches this structure both by itself and after a learned potential has taken the relaxation's first steps. No distortion of lower symmetry was looked for, except any that an order of spins or orbitals brings, so the crystal may be unstable against one.", "The crystal's relaxation moved far from the starting structure.", "Through its 6 I, Li shares edges with 2 Pa, and corners with 2 Pa. Through its 6 I, Pa shares edges with 2 Li, and corners with 2 Li.", "The crystal's strongest bonds, judged by their lengths, formed chains before its relaxation, and now form a three-dimensional network. A bond that joins them, Li–I, has shortened from 4.19 to 3.24 Å.", "No moments survive from a start with parallel spins.", "The band gap is direct, at the zone-boundary point k = (0, 1, 0). The conduction bands are as low at the zone-boundary point k = (0, 1, 0.5), to within 0.01 eV. Here k is in the reciprocal axes of the conventional cell."]}, "run_times": {"relaxation_and_ground_state": ["The learned potential PET-MAD, first guess at the structure, which DFT may not use (8 atoms): 13 s on 4 vCPUs (Intel Xeon).", "r²SCAN+rVV10 single point, 3 runs (8 atoms): from 6 s (3×3×3 k-mesh) to 13 s (3×3×3 k-mesh, spin-polarised) on 4 vCPUs (AMD EPYC), summing to 31 s.", "r²SCAN+rVV10 relaxation, 2 runs (8 atoms): 7 s (3×3×3 k-mesh, 2 steps) and 20 s (30 k-points, 9 steps) on 4 vCPUs (AMD EPYC).", "r²SCAN+rVV10 relaxation, 2 runs (8 atoms): 12 s (3×3×3 k-mesh, 8 steps) and 38 s (5×5×5 k-mesh, 2 steps) on 16 vCPUs (Intel Xeon).", "r²SCAN+rVV10 single point with band energies (8 atoms, 30 k-points, bands at 85 k-points): 11 s on 16 vCPUs (Intel Xeon).", "r²SCAN+rVV10 single point with band energies (8 atoms, 30 k-points, bands at 35 k-points): 13 s on 4 vCPUs (AMD EPYC).", "r²SCAN+rVV10+SOC single point with band energies, 2 runs (8 atoms, 3×3×3 k-mesh): 7 s (bands at 10 k-points) and 25 s (with a search for the band edges over many further k-points) on 16 vCPUs.", "Together these used 30 vCPU-minutes."]}}